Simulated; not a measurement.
{"formula": "LiPb2YTe4", "space_group": "P2/m", "property": "Bader charges", "method": {"name": "r²SCAN+rVV10, with Bader's analysis of the density", "program": "our DFT code", "known_error": "In our tests on over 100 crystals, our DFT code's and VASP's mean charges of an element differed by 0.01 e in the median, and by about 0.3 e at most, in perchlorates, where our DFT code's match a calculation with all the electrons."}, "notes": ["Sites are numbered by element in the order of the structure's list, and are given only where an element's atoms differ by 0.05 e or more.", "A Bader charge is not an oxidation state: in a salt it's usually smaller, and in an alloy it also counts how the atoms share the space.", "Our own script averages the atoms' charges, and gives any maximum of the density on a bond between two like atoms of a non-metal or metalloid to those atoms.", "The values leave out spin–orbit coupling.", "The remaining notes are on the crystal's structure and ground state.", "The ground state's two gaps alone don't show whether spin–orbit coupling has inverted the bands.", "Without spin–orbit coupling, the gap in r²SCAN+rVV10 of a compound of Pb, Bi or Po can be far wider than the real one, as it is in PbTe and Bi₂Te₃.", "With spin–orbit coupling a gap in r²SCAN+rVV10 is usually too narrow, unless the bands are inverted, so it needn't be nearer the real one than the gap without."], "structure": {"cell": {"a": 7.653, "b": 4.457, "c": 7.788, "beta": 108.83}, "sites": [["Li", "1a", 0, 0, 0], ["Pb", "1f", 0, 0.5, 0.5], ["Pb", "1g", 0.5, 0, 0.5], ["Y", "1e", 0.5, 0.5, 0], ["Te", "2m", 0.253, 0, 0.7679], ["Te", "2n", 0.2439, 0.5, 0.2309]], "relaxed_in": "r²SCAN+rVV10", "starting_structure": "a calculated one from the Alexandria database"}, "values": {"mean_charges_e": {"Li": 0.9, "Pb": 0.81, "Y": 1.85, "Te": -1.09}, "charges_of_unlike_sites_e": {"Pb1": 0.84, "Pb2": 0.78}, "mean_basin_volumes_Å3": {"Li": 4.4, "Pb": 26.9, "Y": 16.8, "Te": 44.1}}, "ground_state": {"method": "r²SCAN+rVV10", "program": "our DFT code", "energy_above_hull_meV_per_atom": 46, "magnetic_order": "none"}, "run_times": {"this_property": ["Our DFT code, r²SCAN+rVV10 single point with Bader charges (8 atoms, 144 k-points): 42 s on 4 vCPUs (Intel Xeon)."]}}